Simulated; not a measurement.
{"formula": "CaYAuSn", "space_group": "F-43m", "property": "Mössbauer parameters", "of": {"nucleus": "119Sn"}, "method": {"name": "r²SCAN", "program": "dft", "known_error": "In our tests its isomer shifts missed 27 measured ones by 0.12 mm/s on average, and its splittings were typically a quarter off, and too large for tin(II)."}, "notes": ["The parameters are for atoms at rest. Velocities are for the γ ray of 23.87 keV.", "The isomer shift is against CaSnO₃ or SnO₂, from the density at the nucleus by a straight line that is fitted to the measured shifts of 27 sites. How well it ranks similar crystals hasn't been tested.", "The values leave out spin–orbit coupling."], "values": {"sites": {"Sn": {"isomer_shift_mm_per_s": 1.99, "quadrupole_splitting_mm_per_s": 0}}}, "structure": {"cell": {"a": 7.405}, "sites": [["Ca", "4a", 0, 0, 0], ["Y", "4b", 0.5, 0.5, 0.5], ["Au", "4c", 0.25, 0.25, 0.25], ["Sn", "4d", 0.75, 0.75, 0.75]], "relaxed_in": "r²SCAN", "starting_structure": "a calculated one from the Alexandria database"}, "ground_state": {"method": "r²SCAN", "program": "dft", "energy_above_hull_meV_per_atom": 69, "magnetic_order": "none"}, "notes_on_the_results": {"notes": ["By Löwdin's projections, Sn's valence shell holds 1.43 s and 3.41 p electrons. These counts move charge from anions to cations, so they compare only between sites with like neighbours, and to about 0.03 electron. In a few test crystals an s electron was worth about +3.6 mm/s of shift, and a p electron −0.4."]}, "run_times": {"this_property": ["r²SCAN single point with electric field gradients, 2 runs (4 atoms): 14 s (16×16×16 k-mesh) and 39 s (22×22×22 k-mesh) on 4 vCPUs (AMD EPYC).", "r²SCAN single point (4 atoms, 13×13×13 k-mesh): 13 s on 4 vCPUs (AMD EPYC).", "Together these used 4.4 vCPU-minutes."]}}